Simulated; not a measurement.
{"formula": "Ti4C2SbSe", "space_group": "P-6m2", "property": "Bader charges", "method": {"name": "r²SCAN, with Bader's analysis of the density", "program": "our DFT code", "known_error": "In our tests on over 100 crystals, our DFT code's and VASP's mean charges of an element differed by 0.01 e in the median, and by about 0.3 e at most, in perchlorates, where our DFT code's match a calculation with all the electrons."}, "notes": ["Sites are numbered by element in the order of the structure's list, and are given only where an element's atoms differ by 0.05 e or more.", "A Bader charge is not an oxidation state: in a salt it's usually smaller, and in an alloy it also counts how the atoms share the space.", "Our own script averages the atoms' charges, and gives any maximum of the density on a bond between two like atoms of a non-metal or metalloid to those atoms.", "Electrons between the atoms, as in an electride, count as an atom's unless the density has a maximum there.", "The values leave out spin–orbit coupling."], "values": {"mean_charges_e": {"Ti": 1.56, "C": -2.08, "Sb": -0.92, "Se": -1.17}, "charges_of_unlike_sites_e": {"Ti1": 1.61, "Ti2": 1.52}, "mean_basin_volumes_Å3": {"Ti": 9.4, "C": 14.2, "Sb": 26.2, "Se": 21.5}}, "structure": {"cell": {"a": 3.252, "c": 12.382}, "sites": [["Ti", "2g", 0, 0, 0.3525], ["Ti", "2h", "1/3", "2/3", 0.1772], ["C", "2i", "2/3", "1/3", 0.2638], ["Sb", "1a", 0, 0, 0], ["Se", "1d", "1/3", "2/3", 0.5]], "relaxed_in": "r²SCAN", "starting_structure": "a calculated one from the Open Quantum Materials Database"}, "ground_state": {"method": "r²SCAN", "program": "our DFT code", "energy_above_hull_meV_per_atom": 7, "magnetic_order": "none"}, "run_times": {"this_property": ["Our DFT code, r²SCAN single point with Bader charges (8 atoms, 900 k-points): 26 s on 4 vCPUs (AMD EPYC)."]}}